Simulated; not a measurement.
{"formula": "SrCaZnP2", "space_group": "Cmc2_1", "property": "spin–orbit splittings at the band edges", "method": {"name": "r²SCAN with spin–orbit coupling", "program": "dft", "known_error": "In our tests on 11 semiconductors with no atom heavier than tellurium, r²SCAN's split-off energies were typically 5% under the measured ones (in Carrier and Wei, arXiv:cond-mat/0403409), while its gaps are usually too narrow, and its spin splittings have had only one test against measurement (Sakano et al., arXiv:1205.3005)."}, "notes": ["The bands, and so the gap, were made self-consistent with spin–orbit coupling, with no atom moved.", "Coordinates of k are in the reciprocal axes of the conventional cell."], "values": {"r²SCAN_gap_without_the_coupling_eV": 0.61, "r²SCAN_gap_with_the_coupling_eV": 0.6, "valence_top_at": "Γ", "conduction_bottom_at": "near k = (0.53, 0.03, 0)", "valence_spin_splitting_meV": 0, "valence_spin_splitting_coefficient_α_eV_Å": "under 0.05", "conduction_spin_splitting_meV": 5}, "structure": {"cell": {"a": 4.075, "b": 16.369, "c": 7.348}, "sites": [["Sr", "4a", 0, 0.0315, 0], ["Ca", "4a", 0, 0.2065, 0.33], ["Zn", "4a", 0, 0.3789, 0.1061], ["P", "4a", 0, 0.171, 0.7285], ["P", "4a", 0, 0.4235, 0.7988]], "relaxed_in": "r²SCAN", "starting_structure": "a calculated one, made by putting other elements into a structure from the Materials Project or the Crystallography Open Database and relaxing it with the learned potential PET-OMat"}, "ground_state": {"method": "r²SCAN", "program": "dft", "energy_above_hull_meV_per_atom": 62, "magnetic_order": "none"}, "notes_on_the_results": {"notes": ["Without the coupling, neither edge is a threefold level that lies clear of the other bands, so no split-off energy is given.", "Spins at the valence edge: the band's two branches lie within 1 meV of each other. Near Γ they have no splitting that is linear in k, or one with a coefficient under 0.05 eV Å. The fit gives about 0.020, which is too small to be resolved here.", "Spins at the conduction edge: the band's two branches lie 5.1 meV apart. The edge lies 0.186 Å⁻¹ from the zone-boundary point k = (0.5, 0.5, 0), where time reversal makes them meet, and 18 meV lower than the band there. That is more than the splitting, so the edge has been moved by something else, and no linear coefficient describes it.", "The remaining notes are on the crystal's structure and ground state.", "The crystal lies 62 meV per atom above another structure of this formula, one from OQMD in space group Cmc2_1 too but with its atoms arranged differently.", "At its size, the gap in r²SCAN is typically 20 to 40% too narrow, by our tests, and can be under half the real one."]}, "run_times": {"this_property": ["r²SCAN+SOC single point with band energies (10 atoms, 60 k-points, with a search for the band edges over many further k-points): 30 s on 16 vCPUs (AMD EPYC)."]}}